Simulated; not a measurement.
{"formula": "Ca2Fe2O5", "space_group": "Pnma", "property": "the elastic constants, and the bulk, shear and Young's moduli, in HSE06", "method": {"name": "small strains in HSE06, starting from the crystal as relaxed in HSE06", "program": "dft", "run_in": "HSE06", "as_run": ["The DFT code strained the relaxed crystal in HSE06. Its stresses aren't corrected for its coarse k-mesh, since r²SCAN may not hold this insulator's state."], "in_general": "The crystal is relaxed in HSE06, with D3 dispersion if its ground state is in HSE06+D3 or has layers, chains or molecules, and strained slightly along each independent direction, in its magnetic order. Each cell's atoms are relaxed on a coarse k-mesh, and r²SCAN's change of stress on a fine one corrects for that, except in magnetic, correlated or nearly gapless insulators. The moduli are Hill's means at 0 K. The DFT code relaxes the crystal and each strained cell's atoms, and gives the stresses. Our own scripts combine them and fit the constants."}, "notes": ["The DFT code strained the relaxed crystal in HSE06. Its stresses aren't corrected for its coarse k-mesh, since r²SCAN may not hold this insulator's state."], "values": {"bulk_modulus_in_HSE06_in_GPa": 137, "shear_modulus_in_HSE06_in_GPa": 62, "Young's_modulus_in_HSE06_in_GPa": 162}, "structure": {"cell": {"a": 5.442, "b": 14.685, "c": 5.588}, "sites": [["Ca", "8d", 0.0264, 0.1082, 0.4775], ["Fe", "4a", 0, 0, 0], ["Fe", "4c", 0.0534, 0.25, 0.935], ["O", "4c", 0.3987, 0.25, 0.8717], ["O", "8d", 0.0283, 0.6409, 0.9247], ["O", "8d", 0.2303, 0.5171, 0.2696]], "relaxed_in": "HSE06", "starting_structure": "a measured one from the Crystallography Open Database"}, "notes_on_the_results": {"notes": ["Elastic constants in GPa (atoms relaxed under strains of about 1%, x along a and y in the plane of a and b): C₁₁ = 216, C₁₂ = 93.5, C₁₃ = 92.6, C₂₂ = 206, C₂₃ = 106, C₃₃ = 229, C₄₄ = 71.7, C₅₅ = 53.2, C₆₆ = 68.2.", "A polycrystal, by Hill's mean: bulk modulus 137 GPa, shear modulus 62.1 GPa, Young's modulus 162 GPa, Poisson's ratio 0.30."]}, "run_times": {"this_calculation": ["HSE06 relaxation in a fixed cell for the elastic constants, 7 runs (36 atoms, 12 k-points, spin-polarised): from 16 min to 27 min (both of those: 6 steps) on 16 vCPUs (AMD EPYC), summing to 2.5 h."]}}